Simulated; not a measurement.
{"material": "amorphous Ge₂₈Se₃₉Te₃₃", "family": "selector and phase-change alloys", "design": {"base": "Se", "second": "Te", "second_percent": 33, "third": "Ge", "third_percent": 28, "fourth": null, "fourth_percent": 0}, "nominal_atomic_percent": {"Ge": 28.0, "Se": 39.0, "Te": 33.0}, "method": "One cell of this glass, which learned potentials quenched from the melt and DFT then relaxed. One cell's values scatter about the glass's. The melts were cooled under a load, which was chosen to bring six trial glasses near their measured densities. So fast a quench leaves more disorder than a real glass has, and the composition may really crystallise or unmix. VASP then calculated the cells in r²SCAN+rVV10 at one k-point, without spin. A cell counts as relaxed if no force is over 0.15 eV/Å. A learned potential proposes how the ions follow a strain or a field, and directions in which it slides are pinned. That can leave one cell's modulus a fifth too high. The moduli are Voigt's averages, an upper bound. Neighbours are counted within 0.4 Å of the sum of their covalent radii but not across four-membered rings, and their means are over the atoms. The mean bond length averages each kind of bond's median. The formation energy is from the elements' crystals and molecules, whose runs had their own cutoff and k-meshes, with no correction. The electrons' responses are plain r²SCAN's. The spectrum is of independent electrons on a finer mesh, with the empty bands raised by HSE06's shift. Tauc's line is fitted where α is 100,000 to 400,000 per cm. The index is at 1550 nm, from that spectrum alone. The index leaves out the defects' absorption, below the Tauc gap or under 0.25 eV in r²SCAN. A nearly gapless cell's index can be a fifth from the others'.", "check_against_measurements": {"summary": "Against measurements on chalcogenide films and glasses, this method's mean error, and its root-mean-square error in a change, were: density 3% low and 4% (32 cases, and 1 with no value); Young's modulus 14% low and 20% (32 cases); index 7% high and 11% (18 cases); dielectric constant κ 4% high and 24% (8 cases, and 2 with no value); Tauc gap 22% low and 29% (27 cases). Over amorphous materials of all sorts, they were 1% high and 2% for 50 bond lengths, and 1% high and 13% for 53 coordination numbers. Between like materials the Tauc gap did no better than predicting no change. There were too few cases to judge dielectric constant κ. No formation energy or thermal conductivity was compared.", "properties": {"density": {"bar": "met", "least_change_taken_as_resolved": "10%"}, "Young's modulus": {"bar": "missed, with an error in a change of 20%, against a bar of 13% and 44% for predicting no change", "least_change_taken_as_resolved": "22%"}, "refractive index": {"bar": "missed, with an error in a change of 11%, against a bar of 3.5% and 22% for predicting no change", "least_change_taken_as_resolved": "13%"}, "mean bond length": {"bar": "missed, with an error in a change of 2.7% among films, against a bar of 2% and 22% for predicting no change", "least_change_taken_as_resolved": "4%"}, "mean coordination number": {"bar": "missed, with an error in a change of 13% (15% among films), against a bar of 10% and 69% for predicting no change", "least_change_taken_as_resolved": "17%"}}, "failed": {"Tauc gap, between like materials": "an error in a change of 29%, against a bar of 9% and 24% for predicting no change"}}, "atoms_in_the_cell": {"Ge": 28, "Se": 39, "Te": 33}, "density_g_per_cm3": 4.754, "youngs_modulus_gpa": 17.97, "mean_coordination": 2.58, "mean_bond_length_angstrom": 2.51, "formation_energy_ev_per_atom": -0.076, "static_dielectric_constant": 15.793, "refractive_index": 3.372, "tauc_gap_ev": 0.927, "bulk_modulus_gpa": 15.096, "shear_modulus_gpa": 6.903, "electronic_dielectric_constant": 10.022, "hse06_gap_between_levels_at_gamma_ev": 1.03, "failures": [], "structure_from_the_learned_potential": {"cubic_cell_side_angstrom": 14.872, "positions_angstrom": {"Ge": [[9.948, 14.508, 4.211], [5.642, 8.739, 4.354], [5.629, 5.633, 2.167], [8.353, 2.153, 9.507], [12.068, 7.153, 1.792], [5.266, 3.707, 8.767], [13.597, 0.701, 3.413], [11.3, 8.321, 9.081], [7.76, 11.64, 3.724], [11.412, 11.801, 10.561], [5.004, 10.258, 13.554], [3.131, 9.206, 10.553], [9.295, 5.147, 2.156], [5.224, 7.836, 7.905], [7.265, 12.528, 0.235], [11.283, 6.819, 4.97], [13.478, 8.524, 6.983], [1.163, 3.289, 12.668], [11.256, 0.427, 10.095], [13.615, 5.844, 13.408], [5.772, 11.235, 7.056], [2.946, 5.656, 10.638], [1.373, 10.959, 13.135], [6.953, 3.045, 0.342], [6.833, 0.201, 6.148], [12.674, 0.19, 6.529], [10.523, 5.679, 13.7], [9.119, 2.635, 11.884]], "Se": [[10.445, 1.962, 8.452], [5.253, 6.812, 5.759], [8.746, 4.946, 12.301], [10.573, 13.911, 6.404], [9.848, 12.471, 2.885], [7.005, 9.407, 7.998], [1.668, 4.57, 8.908], [11.281, 9.506, 7.011], [3.049, 8.708, 8.228], [7.391, 3.528, 7.785], [14.532, 4.731, 11.51], [5.368, 9.505, 11.304], [10.489, 6.09, 8.759], [12.223, 4.272, 14.609], [9.73, 13.481, 10.362], [0.094, 7.242, 14.723], [14.082, 13.897, 5.027], [11.422, 5.023, 3.276], [2.893, 9.615, 14.408], [7.532, 5.506, 3.678], [13.674, 8.196, 9.341], [1.668, 13.11, 14.106], [8.646, 10.704, 14.457], [3.418, 4.112, 12.405], [11.281, 8.705, 3.575], [11.297, 1.196, 3.083], [7.581, 12.53, 6.029], [1.965, 7.489, 11.688], [1.764, 11.104, 10.792], [11.886, 7.213, 12.516], [7.918, 0.794, 4.031], [7.946, 9.27, 3.937], [13.444, 6.409, 5.878], [12.601, 11.894, 8.437], [9.25, 3.089, 1.03], [6.006, 12.319, 2.278], [5.517, 12.622, 13.478], [6.257, 5.283, 14.78], [9.643, 7.025, 0.664]], "Te": [[4.313, 7.861, 2.242], [1.932, 5.596, 1.073], [2.77, 0.749, 7.062], [13.796, 10.095, 13.473], [7.277, 1.176, 13.294], [12.969, 2.819, 6.45], [2.853, 14.543, 12.336], [13.507, 14.263, 8.989], [4.956, 1.927, 10.691], [2.187, 12.976, 7.607], [4.139, 10.674, 5.138], [4.482, 12.393, 8.996], [0.378, 10.137, 6.016], [0.654, 3.253, 0.385], [3.849, 3.871, 2.927], [14.254, 14.867, 1.031], [5.412, 1.752, 2.026], [14.732, 2.867, 4.298], [6.832, 0.062, 9.717], [12.788, 12.541, 12.646], [2.315, 12.951, 3.242], [0.124, 11.598, 2.067], [2.003, 0.473, 1.838], [4.373, 0.207, 4.906], [6.754, 9.075, 0.197], [3.377, 4.211, 7.037], [11.588, 1.815, 12.276], [0.707, 9.268, 3.409], [5.524, 6.067, 10.003], [8.885, 14.552, 0.249], [0.742, 1.112, 11.343], [9.944, 9.689, 10.813], [9.261, 6.283, 6.543]]}}, "structure_relaxed_by_dft": {"cubic_cell_side_angstrom": 14.823, "positions_angstrom": {"Ge": [[10.027, 14.299, 4.287], [5.646, 8.7, 4.331], [5.42, 5.394, 2.387], [8.208, 2.155, 9.131], [11.987, 6.795, 1.827], [4.62, 3.287, 8.175], [13.65, 0.454, 3.269], [10.914, 8.655, 8.964], [7.992, 11.4, 3.911], [11.449, 11.938, 10.814], [5.002, 10.442, 13.57], [3.31, 9.18, 10.656], [9.103, 4.902, 2.218], [5.204, 7.64, 7.904], [7.42, 12.553, 0.354], [11.125, 6.664, 5.034], [13.158, 8.691, 6.881], [1.167, 3.576, 12.725], [11.247, 0.591, 9.84], [13.465, 6.04, 13.411], [5.825, 11.14, 7.008], [3.244, 5.585, 10.533], [1.233, 10.934, 12.975], [6.803, 2.673, 0.407], [6.917, 0.493, 6.245], [12.809, 14.789, 6.433], [10.339, 5.586, 13.655], [8.895, 2.701, 11.572]], "Se": [[10.42, 2.083, 8.183], [4.994, 6.816, 5.686], [8.461, 4.908, 12.384], [10.681, 13.754, 6.512], [10.085, 12.18, 3.128], [6.942, 9.243, 7.975], [1.84, 4.381, 8.994], [10.918, 9.567, 6.762], [3.062, 8.497, 8.392], [7.092, 3.074, 7.213], [14.553, 5.069, 11.537], [5.448, 10.06, 11.228], [10.307, 6.331, 8.877], [12.145, 4.29, 14.536], [9.847, 13.52, 10.07], [14.694, 7.449, 14.775], [14.054, 13.524, 4.856], [11.204, 4.769, 3.448], [2.835, 9.625, 14.231], [7.392, 5.29, 3.805], [13.306, 8.689, 9.301], [1.672, 13.132, 13.754], [8.605, 10.716, 14.225], [3.497, 4.076, 12.443], [11.32, 8.493, 3.568], [11.358, 1.012, 3.105], [7.743, 12.295, 6.162], [2.806, 7.353, 12.062], [1.565, 10.783, 10.633], [11.585, 7.213, 12.472], [8.057, 0.72, 4.044], [8.0, 9.009, 3.99], [13.232, 6.422, 6.123], [13.206, 11.724, 9.147], [9.122, 2.817, 1.133], [6.294, 12.178, 2.458], [5.344, 12.775, 13.964], [6.018, 4.922, 0.143], [9.485, 6.829, 0.769]], "Te": [[4.401, 7.816, 2.163], [1.867, 5.635, 1.613], [2.772, 1.11, 6.936], [13.622, 10.159, 13.639], [7.184, 1.122, 13.026], [13.165, 2.579, 6.336], [2.633, 14.598, 11.896], [13.615, 14.327, 8.981], [5.137, 1.979, 10.794], [2.393, 13.172, 7.203], [4.155, 10.701, 5.088], [4.399, 12.324, 8.863], [0.386, 10.098, 6.177], [0.562, 3.449, 0.459], [3.447, 3.976, 3.337], [14.316, 14.745, 0.876], [5.411, 0.928, 1.683], [0.121, 2.504, 4.186], [6.76, 0.028, 9.598], [12.46, 12.656, 13.068], [2.799, 13.19, 2.907], [0.488, 11.719, 2.152], [2.242, 0.714, 1.425], [4.634, 1.02, 4.823], [6.778, 9.04, 0.058], [2.679, 4.608, 6.525], [11.422, 2.0, 12.02], [0.947, 9.393, 3.562], [5.723, 5.677, 9.579], [9.101, 14.467, 14.711], [0.521, 1.438, 11.389], [9.743, 9.96, 10.851], [9.12, 6.171, 6.66]]}}, "run_times": ["melt and quench on a learned NEP in LAMMPS, and an anneal on PET-MAD-S 1.6, 6 runs (100 atoms): 1,744 to 1,828 s each on 4 vCPUs (AMD EPYC).", "r²SCAN+rVV10 relaxation in VASP, 6 runs (100 atoms): 494 to 1,446 s each on 16 vCPUs (AMD EPYC, Intel Xeon).", "r²SCAN response to a field in VASP, 4 runs (100 atoms): 2,723 to 3,867 s each on 16 vCPUs (AMD EPYC).", "r²SCAN+rVV10 force constants in VASP, 4 runs (100 atoms): 747 to 1,000 s each on 16 vCPUs (AMD EPYC).", "r²SCAN+rVV10 elastic constants in VASP, 6 runs (100 atoms): 842 to 1,830 s each on 16 vCPUs (AMD EPYC, Intel Xeon).", "HSE06 levels in VASP, 4 runs (100 atoms): 179 to 280 s each on 16 vCPUs (AMD EPYC).", "r²SCAN optical spectrum in VASP, 4 runs (100 atoms): 497 to 1,348 s each on 16 vCPUs (AMD EPYC, Intel Xeon)."]}